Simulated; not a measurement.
{"material": "NiAl(110) on Li₂O(111) (antifluorite structure)", "family": "metal films on oxides and halides", "design": {"metal": "NiAl(110)", "substrate": "Li2O(111)"}, "interface": "NiAl(110) on Li₂O(111) (antifluorite structure)", "metal_structure": "caesium chloride", "model": "A clean film on a clean face, at 0 K. It is strained to a common cell with at least six of its atoms to a layer, and never to a smaller one or a multiple of that, even where the two lattices match, so it usually meets the face at many different sites. The work of adhesion is the work to part them, or twice the metal's surface energy if that is less. The contact angle follows from it by the Young–Dupré equation.", "method": "r²SCAN+rVV10 with PAW at 450 eV, in the DFT code. The learned potential PET-MAD searched for the face's reconstruction and the film's placing, and DFT relaxed the lowest that it found, with the ceramic's lower half held and the film's outer layers rigid. There is no dipole correction. Each material's crystal and surface energy, and an insulator's band edges, were calculated once beforehand, and aren't among this design's timed runs.", "check_against_measurements": {"summary": "The work of adhesion was compared with published wetting, mostly read at second hand (Harding 1970, Ogino 1973, Li 1992, Gladkikh 2015, and others). Nearly all is of liquid drops, whose works were divided by 0.78, the median ratio of the liquids' measured tensions to the calculated surface energies. On 46 pairs, changes were 0.73 J/m² off, against 0.84 for predicting none, but changes of substrate alone were no better than predicting none, and Fe, Co and Ni on silica came out about 1 J/m² too low. So the least change is supported only for a change of metal. A single contact angle, fitted to all pairs, does better, at 0.60. Pairs that reacted in the laboratory were left out, though some are allowed here, such as Ti on MgO. The angle was not scored, and the height and the barrier are unchecked. Three pairs that were found later, on Y₂O₃ and BaTiO₃, were missed by 0.4 to 0.6 J/m², and leave those figures nearly as they are. Only 16 of the listed crystals were compared, so the rest are unchecked, as are films of Sb, Bi and compounds.", "properties": {"work of adhesion": {"bar": "missed, with an error in a change of 0.73 J/m² where at most 0.45 was allowed, and 73% of signs right where 80% were needed", "least_change_taken_as_resolved": "0.8 J/m²"}}, "failed": {"a work of adhesion's change between two substrates": "an error in a change of 0.68 J/m², against a bar of 0.45 and 0.60 for predicting no change"}}, "warnings": ["The film is perfectly ordered, and none of its elements is let gather at a face. Its contact angle is only formal."], "work_of_adhesion_J_per_m2": 0.51, "work_to_part_J_per_m2": 0.51, "work_to_part_before_sides_relax_J_per_m2": 0.54, "work_to_part_by_PET_MAD_J_per_m2": 0.3, "given_back_as_sides_relax_J_per_m2": {"film": 0.01, "ceramic": 0.02}, "contact_angle_degrees": 138, "metal_surface_energy_J_per_m2": 2.0, "ceramic_surface_energy_mean_of_both_faces_J_per_m2": 0.76, "first_layer_above_highest_ceramic_atom_angstrom": 2.69, "first_layer_to_nearest_ceramic_atom": {"Al–Li": {"least_angstrom": 3.01, "mean_angstrom": 3.05, "film_atoms": 4, "film_atoms_near_the_least": 4, "near_means_within_angstrom": 0.35}, "Al–O": {"least_angstrom": 3.2, "mean_angstrom": 3.44, "film_atoms": 4, "film_atoms_near_the_least": 3, "near_means_within_angstrom": 0.35}, "Ni–Li": {"least_angstrom": 2.85, "mean_angstrom": 2.97, "film_atoms": 4, "film_atoms_near_the_least": 4, "near_means_within_angstrom": 0.35}, "Ni–O": {"least_angstrom": 3.72, "mean_angstrom": 3.81, "film_atoms": 4, "film_atoms_near_the_least": 4, "near_means_within_angstrom": 0.35}}, "in_the_top_angstrom_of_a_cell_of_the_bare_face": "1 Li and 1 O", "area_angstrom2": 45.1, "film_principal_strains": [-0.0021, -0.0223], "angle_as_laid_between_film_shortest_in_plane_bond_and_face_shortest_repeat_degrees": 25.3, "k_mesh": [5, 3, 1], "electron_barrier_with_HSE06_edges_eV": 5.37, "ceramic_HSE06_gap_on_its_mesh_eV": 6.67, "barrier_range_over_the_middle_atoms_eV": 0.23, "barrier_definition": "The bulk's HSE06 conduction edge, lined up on the electrostatic potential at the slab's middle atoms, less the slab's r²SCAN+rVV10 Fermi level. The range is the span of those atoms' line-ups. That span is between single sites of a thin, relaxed slab, and isn't the mean's error. In 173 test designs the innermost atoms alone moved the mean by at most about 0.25 eV.", "bulk_HSE06_and_r2SCAN_edges_seconds_on_16_CPUs": 6, "crystals": ["NiAl is indexed in Pm-3m, with a = 2.857 Å, as DFT relaxed it. It started from the Crystallography Open Database's entry 9008802, which PET-MAD relaxed first."], "structure_relaxed_by_PET_MAD": {"cell_angstrom": [[4.839, 2.794, 0.0], [-6.451, 5.587, 0.0], [0.0, 0.0, 29.118]], "elements": ["Li", "Li", "Li", "Li", "Li", "O", "O", "O", "O", "O", "Li", "Li", "Li", "Li", "Li", "Li", "Li", "Li", "Li", "Li", "O", "O", "O", "O", "O", "Li", "Li", "Li", "Li", "Li", "Li", "Li", "Li", "Li", "Li", "O", "O", "O", "O", "O", "Li", "Li", "Li", "Li", "Li", "Li", "Li", "Li", "Li", "Li", "O", "O", "O", "O", "O", "Li", "Li", "Li", "Li", "Li", "Al", "Al", "Al", "Al", "Ni", "Ni", "Ni", "Ni", "Al", "Al", "Al", "Al", "Ni", "Ni", "Ni", "Ni", "Al", "Al", "Al", "Al", "Ni", "Ni", "Ni", "Ni", "Al", "Al", "Al", "Al", "Ni", "Ni", "Ni", "Ni"], "positions_angstrom": [[-4.844, 4.652, 5.5], [1.608, 4.652, 5.5], [-1.618, 4.652, 5.5], [-3.231, 7.446, 5.5], [-0.005, 1.859, 5.5], [-1.616, 6.515, 6.133], [-0.004, 3.721, 6.133], [-3.229, 3.721, 6.133], [-4.842, 6.515, 6.133], [3.222, 3.721, 6.133], [-3.23, 5.585, 6.797], [-1.618, 2.791, 6.797], [-0.005, 5.585, 6.797], [4.834, 2.791, 6.797], [1.608, 2.791, 6.797], [-1.613, 6.516, 8.118], [-0.0, 3.723, 8.118], [-3.226, 3.723, 8.118], [-4.839, 6.516, 8.118], [3.226, 3.723, 8.118], [-3.224, 5.588, 8.782], [-1.611, 2.794, 8.782], [0.002, 5.588, 8.782], [-6.45, 5.588, 8.782], [1.615, 2.794, 8.782], [-4.839, 4.656, 9.442], [1.613, 4.656, 9.442], [-1.613, 4.656, 9.442], [3.226, 1.862, 9.442], [0.0, 1.862, 9.442], [-3.225, 5.588, 10.767], [-1.614, 2.796, 10.769], [0.003, 5.587, 10.768], [0.001, 0.002, 10.769], [1.614, 2.792, 10.769], [-4.839, 4.655, 11.411], [1.616, 4.656, 11.414], [-1.606, 4.66, 11.419], [-3.218, 7.452, 11.42], [0.002, 1.863, 11.414], [-1.611, 6.519, 12.087], [0.004, 3.72, 12.089], [-3.228, 3.732, 12.089], [1.618, 0.928, 12.089], [3.223, 3.731, 12.088], [-4.852, 4.651, 13.438], [1.611, 4.661, 13.429], [-1.597, 4.663, 13.43], [3.243, 1.874, 13.431], [0.001, 1.857, 13.428], [-1.61, 6.516, 14.091], [0.014, 3.712, 14.06], [-3.225, 3.737, 14.027], [1.624, 0.927, 14.023], [3.223, 3.741, 14.064], [-3.228, 5.59, 14.703], [-1.626, 2.834, 14.744], [0.028, 5.571, 14.807], [0.001, 0.034, 14.819], [1.637, 2.764, 14.735], [0.56, 7.718, 17.46], [-1.453, 11.226, 17.427], [3.002, 9.129, 17.375], [-3.857, 9.809, 17.416], [0.374, 5.278, 17.62], [-1.645, 8.778, 17.626], [2.782, 6.68, 17.587], [0.772, 10.162, 17.582], [1.581, 5.978, 19.56], [-0.434, 9.472, 19.562], [3.991, 7.371, 19.553], [-2.864, 8.068, 19.553], [-0.646, 7.022, 19.572], [-2.656, 10.512, 19.568], [1.783, 8.423, 19.562], [-0.239, 11.916, 19.567], [0.569, 7.721, 21.597], [-1.447, 11.213, 21.597], [2.988, 9.118, 21.597], [-3.866, 9.817, 21.597], [0.367, 5.277, 21.597], [-1.649, 8.769, 21.597], [2.787, 6.674, 21.597], [0.771, 10.166, 21.597], [1.577, 5.975, 23.618], [-0.439, 9.467, 23.618], [3.996, 7.372, 23.618], [-2.858, 8.071, 23.618], [-0.641, 7.023, 23.618], [-2.657, 10.515, 23.618], [1.779, 8.42, 23.618], [-0.238, 11.912, 23.618]]}, "structure_relaxed_by_DFT": {"cell_angstrom": [[4.839, 2.794, 0.0], [-6.451, 5.587, 0.0], [0.0, 0.0, 29.118]], "elements": ["Li", "Li", "Li", "Li", "Li", "O", "O", "O", "O", "O", "Li", "Li", "Li", "Li", "Li", "Li", "Li", "Li", "Li", "Li", "O", "O", "O", "O", "O", "Li", "Li", "Li", "Li", "Li", "Li", "Li", "Li", "Li", "Li", "O", "O", "O", "O", "O", "Li", "Li", "Li", "Li", "Li", "Li", "Li", "Li", "Li", "Li", "O", "O", "O", "O", "O", "Li", "Li", "Li", "Li", "Li", "Al", "Al", "Al", "Al", "Ni", "Ni", "Ni", "Ni", "Al", "Al", "Al", "Al", "Ni", "Ni", "Ni", "Ni", "Al", "Al", "Al", "Al", "Ni", "Ni", "Ni", "Ni", "Al", "Al", "Al", "Al", "Ni", "Ni", "Ni", "Ni"], "positions_angstrom": [[-4.844, 4.652, 5.5], [1.608, 4.652, 5.5], [-1.618, 4.652, 5.5], [-3.231, 7.446, 5.5], [-0.005, 1.859, 5.5], [-1.616, 6.515, 6.133], [-0.004, 3.721, 6.133], [-3.229, 3.721, 6.133], [-4.842, 6.515, 6.133], [3.222, 3.721, 6.133], [-3.23, 5.585, 6.797], [-1.618, 2.791, 6.797], [-0.005, 5.585, 6.797], [4.834, 2.791, 6.797], [1.608, 2.791, 6.797], [-1.613, 6.516, 8.118], [-0.0, 3.723, 8.118], [-3.226, 3.723, 8.118], [-4.839, 6.516, 8.118], [3.226, 3.723, 8.118], [-3.224, 5.588, 8.782], [-1.611, 2.794, 8.782], [0.002, 5.588, 8.782], [-6.45, 5.588, 8.782], [1.615, 2.794, 8.782], [-4.839, 4.656, 9.442], [1.613, 4.656, 9.442], [-1.613, 4.656, 9.442], [3.226, 1.862, 9.442], [0.0, 1.862, 9.442], [-3.227, 5.586, 10.764], [-1.613, 2.795, 10.763], [0.003, 5.586, 10.763], [0.001, 0.003, 10.763], [1.614, 2.792, 10.764], [-4.845, 4.652, 11.429], [1.613, 4.654, 11.429], [-1.609, 4.661, 11.435], [-3.22, 7.451, 11.437], [-0.002, 1.863, 11.429], [-1.613, 6.518, 12.076], [0.005, 3.718, 12.082], [-3.228, 3.73, 12.084], [1.616, 0.928, 12.085], [3.223, 3.732, 12.082], [-4.855, 4.646, 13.423], [1.609, 4.659, 13.419], [-1.597, 4.662, 13.42], [3.239, 1.874, 13.424], [-0.002, 1.856, 13.42], [-1.615, 6.516, 14.126], [0.011, 3.71, 14.081], [-3.231, 3.736, 14.043], [1.618, 0.923, 14.042], [3.218, 3.741, 14.088], [-3.239, 5.583, 14.683], [-1.63, 2.834, 14.73], [0.03, 5.566, 14.794], [0.001, 0.03, 14.8], [1.635, 2.76, 14.722], [0.559, 7.714, 17.431], [-1.456, 11.224, 17.393], [3.005, 9.128, 17.315], [-3.858, 9.804, 17.382], [0.375, 5.273, 17.622], [-1.646, 8.775, 17.625], [2.777, 6.678, 17.584], [0.768, 10.155, 17.578], [1.581, 5.978, 19.536], [-0.434, 9.47, 19.537], [3.991, 7.369, 19.528], [-2.864, 8.067, 19.526], [-0.648, 7.019, 19.546], [-2.656, 10.51, 19.542], [1.785, 8.424, 19.532], [-0.24, 11.916, 19.541], [0.569, 7.722, 21.566], [-1.448, 11.214, 21.566], [2.988, 9.118, 21.566], [-3.867, 9.817, 21.566], [0.367, 5.277, 21.566], [-1.649, 8.769, 21.566], [2.786, 6.674, 21.566], [0.77, 10.166, 21.566], [1.577, 5.976, 23.587], [-0.439, 9.468, 23.587], [3.996, 7.372, 23.587], [-2.859, 8.071, 23.587], [-0.641, 7.023, 23.587], [-2.657, 10.515, 23.587], [1.778, 8.42, 23.587], [-0.238, 11.912, 23.587]]}, "run_times": ["search of a film's placings with PET-MAD (92 atoms): 70 s on 16 vCPUs (AMD EPYC).", "r²SCAN+rVV10 relaxation of a slab, 5 runs (32 to 92 atoms): 26 to 104 s each on 16 vCPUs (AMD EPYC, Intel Xeon).", "r²SCAN+rVV10 levels of a slab (92 atoms): 53 s on 16 vCPUs (Intel Xeon)."]}